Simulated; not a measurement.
{"title": "On amorphous SiO₂ with 1.4 free OH per nm², BF₃ hands one F to one Si atom, while the rest of it bonds to an O atom", "sort": "barrier of a ligand's transfer to an oxide", "process": "A model of a step in thermal atomic layer etching. Materials and reagents are varied systematically, so this pair needn't be a known or workable etch.", "equation": "O* + BF₃ → O–BF₂* + F*", "notation": "A star marks what is bound to the surface. Each gas is the one written molecule, though some would condense or form dimers, as those of Al and Ga do strongly.", "surface": "amorphous SiO₂ with 1.4 free OH per nm². The reacting atom is one of the top Si atoms, chosen for its low coordination. It starts with 4 O as neighbours. Only paths that hand the ligand to that atom were searched.", "series": [{"series": "On oxides, BF₃ hands one F to a metal atom, while the rest of it bonds to an O atom", "what_changes": "the surface", "here": "amorphous SiO₂ with 1.4 free OH per nm²"}, {"series": "On amorphous SiO₂ with 1.4 free OH per nm², a reagent hands one F to one Si atom, while the rest of it bonds to an O atom", "what_changes": "the reagent", "here": "BF₃"}], "method": {"slab": "The slab was cut from a glass that the learned potential PET-MAD-S 1.6 quenched from the melt, and that r²SCAN+rVV10 relaxed to zero stress. Its lower part is held, and the cut bonds there are capped with H or OH. That potential chose which silanols to condense, and annealed the top, and r²SCAN+rVV10 then chose among several forms. For this record DFT relaxed all but the 34 held atoms of the slab's 95 (Si₂₉H₈O₅₈), in a periodic cell of 12.05 by 12.04 Å at 91° (1.45 nm²) that is 25 Å high.", "dft": "Plane-wave PAW DFT, with a cutoff of 570 eV (around which the plane waves fade out), the Γ point alone, Gaussian smearing of 0.02 eV and a dipole correction. Each gas is one molecule in a box, at the same cutoff. Structures were converged on r²SCAN+rVV10's own forces, to 0.03 eV/Å unless a doubt says otherwise, by our optimiser, in which a learned potential only chooses the next point. Each energy is then a single point with a search for lower electronic states, magnetic ones included. The values in HSE06-D3(BJ), rev-vdW-DF2, RPBE and ωB97M-V are such single points on r²SCAN+rVV10's structures, and not those methods' own minima or saddles. RPBE has no dispersion term, so can put a state that dispersion binds, as it does a large adsorbed molecule, far too high.", "search": "Paths were searched with the potential PET-MAD (PET-MAD-S 1.6, learned from r²SCAN without spin), with D3(BJ) added. From 12 choices of reacting atoms it relaxed 224 poses with the bonds half made, tried to climb from 33 of them to saddles, and drove the bonds from 20 other starts, and found 28 paths, repeats included. The choices were of these sorts: B goes to a terminal O of the same Si atom; B goes to a bridging O of the same Si atom. 3 of the lowest paths were then tried in DFT. The record gives one that runs downhill from the gas if there is one, and otherwise the lowest, preferring those without side reactions. Each saddle has a negative curvature in DFT, and was followed down on both sides. A lower path, or another reaction altogether, may exist. The chosen path began with the reagent's centre already on the anion, so DFT also sought the way there, by drawing that bond apart. DFT relaxed the adsorbed complex from a given start, which came from a separate calculation of this gas's adsorption anywhere on this face.", "zero_point_terms": "They are harmonic, from the vibrations of 11 atoms at and around the reacting bonds, with all the others held.", "warnings": "The optimiser's points go through the program's interface for dynamics, which can warn of a trajectory's energy whenever the search jumps to an unrelated structure. A real change of electronic state at a given structure shows against its single point, and is then listed as a doubt."}, "known_errors": ["This sort of step hasn't been checked against measurements on surfaces.", "A search with twice the effort and another seed led DFT to a highest saddle or a product over 0.1 eV lower in 8 of 28 repeated cases (by up to 1.19 eV), and to another sort of outcome in 3. On bare oxides alone, it found a lower one in 4 of 7. A finer k-mesh changed 14 cases' energies by 0.003 eV on average (0.4% of their mean size), and by at most 0.01.", "Molecules and crystals passed our check of the changes between like cases, against measured or tabulated enthalpies, which include the vibrations that these energies lack. r²SCAN+rVV10's mean errors, with their shares of the enthalpies' mean size, were 0.17 eV (5%) for 19 sublimations of halides, 0.10 eV (9%) for 13 gaseous dimers and adducts, 0.31 eV (33%) for 9 gas reactions that each exchange two to four F for Cl (half of it from InF₃ alone) and 0.33 eV (35%) for 4 reactions that form gaseous acetylacetonates. In the first two groups its values mostly lie above the enthalpies. On r²SCAN+rVV10's structures the four shares were 4, 8, 50 and 52% in HSE06-D3(BJ); 11, 10, 39 and 46% in rev-vdW-DF2; 43, 42, 41 and 53% in RPBE; 4, 5, 35 and 24% in ωB97M-V.", "Energies are electronic ones, extrapolated to no smearing, with no zero-point, thermal or entropy terms and no spin–orbit coupling. They hold for this slab and coverage, and the slab's size wasn't varied for this case.", "Products in which the halogen has also taken the site of one of the surface's O weren't sought, so the series leave out the few that turned up. "], "doubts": ["This is one patch of 1.5 nm² of one glass, whose sites differ from each other and from other patches'. It has strained small rings, and hollows about 5 Å deep. Its two silanols are a vicinal pair, with no hydrogen bond. One top Si is strongly flattened, and may be unusually reactive.", "The reacting Si is in a strained three-membered ring, so it's probably more reactive than most of a silica surface.", "Some of these results are doubtful; see the notes after them."], "reacting_bonds": {"site_and_mechanism": "B goes to a bridging O of the same Si atom", "bonds_to_form": ["F98–Si79", "B96–O80"], "bonds_to_break": ["B96–F98"], "bonds_free_to_break_or_stay": ["O80–Si79"]}, "outcome": "One saddle was found on the path.", "values": [{"quantity": "barrier", "definition": "The energy of the saddle less that of the adsorbed complex. The path itself starts 0.22 eV above the latter, and no barrier between those two was calculated. Each method takes its own largest such value, among the sound states that it calculated, so in RPBE it's from the path's start to the saddle.", "eV": {"r²SCAN+rVV10": 0.53, "HSE06-D3(BJ)": 0.52, "rev-vdW-DF2": 0.51, "RPBE": 0.29, "ωB97M-V": 0.55}, "agreement": "The slab's 4 methods with dispersion span 0.04 eV, or 8% of r²SCAN+rVV10's value.", "zero_point_term_to_add_eV": {"r²SCAN+rVV10": 0.01}}, {"quantity": "saddle's energy from the gas", "definition": "The energy of the saddle less that of the reactants apart. It's negative where the saddle lies below the gas's level.", "eV": {"r²SCAN+rVV10": -0.25, "HSE06-D3(BJ)": -0.15, "rev-vdW-DF2": -0.07, "RPBE": 0.48, "ωB97M-V": -0.2}, "agreement": "The slab's 4 methods with dispersion agree on the sign, and span 0.18 eV, or 72% of r²SCAN+rVV10's value. RPBE, without dispersion, has the opposite sign to r²SCAN+rVV10.", "zero_point_term_to_add_eV": {"r²SCAN+rVV10": 0.02}}, {"quantity": "reverse barrier", "definition": "The energy of the saddle less that of the path's end.", "eV": {"r²SCAN+rVV10": 1.74, "HSE06-D3(BJ)": 1.74, "rev-vdW-DF2": 1.57, "RPBE": 1.54, "ωB97M-V": 1.71}, "agreement": "The slab's 4 methods with dispersion span 0.17 eV, or 10% of r²SCAN+rVV10's value.", "zero_point_term_to_add_eV": {"r²SCAN+rVV10": -0.03}}, {"quantity": "largest rise", "definition": "Each method's own largest rise from one state to a later one, between the reactants and the products, among the states that it calculated. In r²SCAN+rVV10 it's from the adsorbed complex to the saddle.", "eV": {"r²SCAN+rVV10": 0.53, "HSE06-D3(BJ)": 0.52, "rev-vdW-DF2": 0.51, "RPBE": 0.48, "ωB97M-V": 0.55}, "agreement": "The slab's 4 methods with dispersion span 0.04 eV, or 8% of r²SCAN+rVV10's value.", "zero_point_term_to_add_eV": {"r²SCAN+rVV10": 0.01}}, {"quantity": "adsorption energy", "definition": "The energy of the adsorbed complex less that of the reactants apart. It's negative where the gas binds. That state is a chemically bound adduct, with B96–O90 formed.", "eV": {"r²SCAN+rVV10": -0.79, "HSE06-D3(BJ)": -0.67, "rev-vdW-DF2": -0.58, "RPBE": 0.24, "ωB97M-V": -0.75}, "agreement": "The slab's 4 methods with dispersion agree on the sign, and span 0.21 eV, or 27% of r²SCAN+rVV10's value. RPBE, without dispersion, has the opposite sign to r²SCAN+rVV10.", "zero_point_term_to_add_eV": {"r²SCAN+rVV10": 0.02}}, {"quantity": "reaction energy", "definition": "The energy of the path's end less that of the reactants apart. It's negative where the step releases energy. The product is the minimum in which this path ends, and may not be the lowest.", "eV": {"r²SCAN+rVV10": -1.99, "HSE06-D3(BJ)": -1.9, "rev-vdW-DF2": -1.64, "RPBE": -1.06, "ωB97M-V": -1.9}, "agreement": "The slab's 4 methods with dispersion agree on the sign, and span 0.35 eV, or 18% of r²SCAN+rVV10's value. RPBE, without dispersion, has the same sign as r²SCAN+rVV10.", "zero_point_term_to_add_eV": {"r²SCAN+rVV10": 0.05}}], "rate_constants": {"about": "log₁₀ of rates in s⁻¹ over one saddle at one site, by harmonic transition-state theory. Each takes its method's energies, and r²SCAN+rVV10's quantum vibrations of the atoms that the zero-point terms cover, with those under 50 cm⁻¹ raised to that. The spread is that of the methods with dispersion. It isn't the whole error, since tunnelling, other paths, anharmonic motion and the other atoms' entropy are left out. None is given where a barrier is too low for the theory, or from a molecule that the method binds by under 3kT. They haven't been checked against measurements, and aren't rates of growth or etching.", "tables": [{"of": "From the gas over the saddle. It's for a free site and an ideal gas at 1 Torr, and holds while adsorbed molecules mostly desorb again. None is given where they would mostly fill the site.", "rates": [{"celsius": 150, "log10_per_second": {"r²SCAN+rVV10": 3.4, "HSE06-D3(BJ)": 2.2, "rev-vdW-DF2": 1.2, "RPBE": -5.3, "ωB97M-V": 2.7}, "spread_in_decades": 2.2}, {"celsius": 250, "log10_per_second": {"r²SCAN+rVV10": 2.9, "HSE06-D3(BJ)": 2.0, "rev-vdW-DF2": 1.2, "RPBE": -4.1, "ωB97M-V": 2.4}, "spread_in_decades": 1.7}, {"celsius": 350, "log10_per_second": {"r²SCAN+rVV10": 2.7, "HSE06-D3(BJ)": 1.8, "rev-vdW-DF2": 1.2, "RPBE": -3.2, "ωB97M-V": 2.2}, "spread_in_decades": 1.5}]}, {"of": "From the adsorbed complex over the saddle. The molecule can desorb instead, so this doesn't rank gases by how readily they react.", "rates": [{"celsius": 150, "log10_per_second": {"r²SCAN+rVV10": 5.7, "HSE06-D3(BJ)": 5.9, "rev-vdW-DF2": 6.0, "RPBE": null, "ωB97M-V": 5.5}, "spread_in_decades": 0.5}, {"celsius": 250, "log10_per_second": {"r²SCAN+rVV10": 7.0, "HSE06-D3(BJ)": 7.1, "rev-vdW-DF2": 7.2, "RPBE": null, "ωB97M-V": 6.8}, "spread_in_decades": 0.4}, {"celsius": 350, "log10_per_second": {"r²SCAN+rVV10": 7.8, "HSE06-D3(BJ)": 7.9, "rev-vdW-DF2": 8.0, "RPBE": null, "ωB97M-V": 7.7}, "spread_in_decades": 0.3}]}, {"of": "Backwards from the path's end over the saddle.", "rates": [{"celsius": 150, "log10_per_second": {"r²SCAN+rVV10": -8.5, "HSE06-D3(BJ)": -8.5, "rev-vdW-DF2": -6.4, "RPBE": -6.1, "ωB97M-V": -8.1}, "spread_in_decades": 2.1}, {"celsius": 250, "log10_per_second": {"r²SCAN+rVV10": -4.6, "HSE06-D3(BJ)": -4.6, "rev-vdW-DF2": -2.9, "RPBE": -2.7, "ωB97M-V": -4.3}, "spread_in_decades": 1.7}, {"celsius": 350, "log10_per_second": {"r²SCAN+rVV10": -1.9, "HSE06-D3(BJ)": -2.0, "rev-vdW-DF2": -0.6, "RPBE": -0.3, "ωB97M-V": -1.7}, "spread_in_decades": 1.4}]}]}, "notes": ["A separate search over sites and conformers found no product of this equation alone at the reacting atom that lies more than 0.05 eV below this path's.", "The bond B96–O80 is already made at the path's start, so the reagent is chemically bound there. A rough scan in DFT found no higher saddle on the way into that adduct."], "states": {"about": "All of these are r²SCAN+rVV10's, unless a key names another method. An atom's number is its place in the cell, and a bonded neighbour is any atom within about 1.3 times the sum of the covalent radii, which at a saddle can be a mere contact. Energies count from the surface before the step, with any arriving gas far away. An imaginary wavenumber is from DFT's curvature along a direction that the optimiser's model gave, so its size is a lower limit. Stiff vibrations are the harmonic ones above 1300 cm⁻¹, of the atoms around the reacting bonds alone. A slab's gap and edges are those of the whole thin slab at its k-points, surface states and underside included, so they aren't the material's own. Where a molecule has no bound empty level, its LUMO is a state of its box. The dipole is the whole cell's, and is positive where its positive end is on top.", "in_order": [{"state": "the surface before the step", "is": "a minimum", "lengths_Å": {"O80–Si79": 1.67}, "stiff_vibrations_per_cm": [3893], "bonded_neighbours_Å": {"Si79": "O94 1.62, O70 1.62, O68 1.65, O80 1.67", "O80": "Si75 1.67, Si79 1.67"}, "bader_charges_e": {"Si79": 3.34, "O80": -1.67}, "gap_eV": {"r²SCAN+rVV10": 5.78, "HSE06-D3(BJ)": 6.88}, "band_edges_from_the_vacuum_eV": {"r²SCAN+rVV10": {"highest_filled": -7.84, "lowest_empty": -2.07}, "HSE06-D3(BJ)": {"highest_filled": -8.77, "lowest_empty": -1.89}}, "dipole_e_Å": -0.31}, {"state": "the arriving gas", "is": "a molecule of BF₃", "lengths_Å": {"B96–F98": 1.31}, "stiff_vibrations_per_cm": [1461, 1462], "bonded_neighbours_Å": {"B96": "F98 1.31, F97 1.31, F99 1.31", "F98": "B96 1.31"}, "bader_charges_e": {"B96": 2.51, "F98": -0.84}, "homo_lumo_gap_eV": {"r²SCAN+rVV10": 10.21, "HSE06-D3(BJ)": 11.24}}, {"state": "the adsorbed complex", "is": "a minimum off the path, the lowest that was found with the gas whole, which may lie at another site", "energy_eV": -0.79, "lengths_Å": {"B96–F98": 1.37, "B96–O90": 1.58, "B96–Si69": 2.8}, "stiff_vibrations_per_cm": [3898], "bonded_neighbours_Å": {"Si69": "O76 1.63, O77 1.65, O90 1.69, O58 1.69", "O90": "B96 1.58, Si69 1.69, Si71 2.00", "B96": "F99 1.37, F98 1.37, F97 1.39, O90 1.58", "F98": "B96 1.37"}, "bader_charges_e": {"Si69": 3.33, "O90": -1.65, "B96": 2.51, "F98": -0.86, "sum over the atoms from the gas": -0.07}, "gap_eV": {"r²SCAN+rVV10": 5.82, "HSE06-D3(BJ)": 6.98}, "dipole_e_Å": -0.94, "other_bonds_since_the_reactants": "O50–Si71 and O90–B96 formed"}, {"state": "the path's start", "is": "a minimum", "energy_eV": -0.57, "lengths_Å": {"F98–Si79": 3.14, "B96–O80": 1.63, "B96–F98": 1.36, "O80–Si79": 1.74}, "bonded_neighbours_Å": {"Si79": "O70 1.60, O94 1.61, O68 1.62, O80 1.74", "O80": "B96 1.63, Si79 1.74, Si75 1.76", "B96": "F98 1.36, F97 1.37, F99 1.37, O80 1.63", "F98": "B96 1.36"}, "bader_charges_e": {"Si79": 3.34, "O80": -1.67, "B96": 2.51, "F98": -0.86, "sum over the atoms from the gas": -0.07}, "gap_eV": {"r²SCAN+rVV10": 5.79, "HSE06-D3(BJ)": 6.92}, "dipole_e_Å": -0.6}, {"state": "the saddle", "is": "a saddle", "energy_eV": -0.25, "lengths_Å": {"F98–Si79": 1.9, "B96–O80": 1.49, "B96–F98": 1.53, "O80–Si79": 1.97}, "angles_deg": {"B96–F98–Si79": 101, "O80–Si79–F98": 68, "F98–B96–O80": 92, "Si79–O80–B96": 99}, "imaginary_wavenumber_per_cm": 108, "stiff_vibrations_per_cm": [1314, 3888], "bonded_neighbours_Å": {"Si79": "O94 1.61, O70 1.62, O68 1.65, O80 1.97, F98 1.90", "O80": "B96 1.49, Si75 1.69, Si79 1.97", "B96": "F97 1.34, F99 1.34, F98 1.53, O80 1.49", "F98": "B96 1.53, Si79 1.90"}, "bader_charges_e": {"Si79": 3.33, "O80": -1.67, "B96": 2.51, "F98": -0.86, "sum over the atoms from the gas": -0.06}, "gap_eV": {"r²SCAN+rVV10": 5.86, "HSE06-D3(BJ)": 6.98}, "dipole_e_Å": -0.32}, {"state": "the path's end", "is": "a minimum", "energy_eV": -1.99, "lengths_Å": {"F98–Si79": 1.6, "B96–O80": 1.34, "B96–F98": 2.44, "O80–Si79": 3.45}, "stiff_vibrations_per_cm": [1378, 1481, 3855], "bonded_neighbours_Å": {"Si79": "F98 1.60, O70 1.60, O94 1.61, O68 1.62", "O80": "B96 1.34, Si75 1.62", "B96": "F97 1.32, F99 1.33, O80 1.34", "F98": "Si79 1.60"}, "bader_charges_e": {"Si79": 3.36, "O80": -1.66, "B96": 2.5, "F98": -0.88, "sum over the atoms from the gas": -0.08}, "gap_eV": {"r²SCAN+rVV10": 6.06, "HSE06-D3(BJ)": 7.18}, "dipole_e_Å": -0.2}]}, "structures": {"about": "Positions in Å of the reacting groups and the atoms that hold them, with the vacuum along +z. The minima and saddles are r²SCAN+rVV10's. The slab is periodic in its plane, so two bonded atoms may be printed a cell apart.", "the path's start": "O68 11.73 6.06 13.29; O70 9.82 5.97 15.10; Si75 13.24 8.61 14.41; Si79 11.39 6.19 14.87; O80 12.03 7.74 15.33; O94 12.27 5.10 15.67; B96 11.24 8.60 16.47; F97 9.99 8.83 15.97; F98 11.24 7.80 17.56; F99 12.04 9.71 16.54", "the saddle": "O68 11.80 6.21 13.50; O70 9.83 5.67 14.95; Si75 13.38 8.64 14.40; Si79 11.37 6.17 15.09; O80 12.39 7.82 15.49; O94 12.35 5.08 15.76; B96 11.79 8.15 16.81; F97 11.12 9.31 16.83; F98 10.80 6.99 16.72; F99 12.62 7.91 17.84", "the path's end": "O68 11.59 6.01 13.19; O70 9.61 5.04 14.75; Si75 13.35 8.73 14.63; Si79 10.95 5.92 14.67; O80 12.87 8.39 16.14; O94 12.10 5.35 15.65; B96 11.77 8.49 16.90; F97 11.00 9.56 16.92; F98 10.53 7.40 15.10; F99 11.48 7.50 17.75"}, "notes_on_the_results": {"doubts": ["In the adsorbed complex, from which the barrier counts, the gas is bonded to O90 and not to the reacting site. In r²SCAN+rVV10 0.22 eV of that value is its move from there to the path's start."]}, "run_times": ["search for a molecule's low forms with the learned potential OrbMol-v2 (4 atoms): 14 s on 8 vCPUs (AMD EPYC).", "search for the step's paths with the learned potential PET-MAD and D3(BJ) (99 atoms): 4,131 s on 16 vCPUs (AMD EPYC).", "r²SCAN+rVV10 relaxation, with the learned potential PET-MAD choosing the steps, 11 runs (95 to 99 atoms): 50 to 146 s each on 16 vCPUs (AMD EPYC, AMD EPYC 9755, Intel Xeon).", "r²SCAN+rVV10 single point, with a search for lower electronic states, 14 runs (95 to 99 atoms): 66 to 157 s each on 16 vCPUs (AMD EPYC 9755, Intel Xeon, Intel Xeon 6975P-C, Intel Xeon Platinum 8259CL).", "r²SCAN+rVV10 relaxation of a molecule in the DFT code, with the learned potential PET-MAD choosing the steps (4 atoms): 31 s on 8 vCPUs (AMD EPYC).", "r²SCAN+rVV10 single point of a molecule in the DFT code, with a search for lower electronic states (4 atoms): 25 s on 8 vCPUs (AMD EPYC).", "r²SCAN+rVV10 search for saddles and their ends in the DFT code, with the learned potential PET-MAD choosing the steps, 2 runs (99 atoms): 321 to 1,021 s each on 16 vCPUs (Intel Xeon).", "search for the lowest product with the learned potential PET-MAD and D3(BJ) (99 atoms): 507 s on 16 vCPUs (AMD EPYC).", "rev-vdW-DF2 single point of a molecule in the DFT code, with a search for lower electronic states (4 atoms): 20 s on 8 vCPUs (AMD EPYC).", "RPBE single point of a molecule in the DFT code, with a search for lower electronic states (4 atoms): 12 s on 8 vCPUs (AMD EPYC).", "HSE06-D3(BJ) single point of a molecule in the DFT code, with a search for lower electronic states (4 atoms): 18 s on 8 vCPUs (AMD EPYC).", "ωB97M-V single point of a molecule in the DFT code, with a search for lower electronic states (4 atoms): 55 s on 8 vCPUs (AMD EPYC).", "rev-vdW-DF2 single point, with a search for lower electronic states, 2 runs (95 to 99 atoms): 71 to 84 s each on 16 vCPUs (AMD EPYC 9755, Intel Xeon).", "RPBE single point, with a search for lower electronic states, 2 runs (95 to 99 atoms): 27 to 48 s each on 16 vCPUs (AMD EPYC 9755, Intel Xeon).", "HSE06-D3(BJ) single point, with a search for lower electronic states, 2 runs (95 to 99 atoms): 12 to 19 s each on one H100.", "ωB97M-V single point, with a search for lower electronic states, 2 runs (95 to 99 atoms): 22 to 25 s each on one H100.", "rev-vdW-DF2 single points on 3 structures in the DFT code, with a search for lower electronic states (99 atoms): 340 s on 16 vCPUs (Intel Xeon).", "RPBE single points on 3 structures in the DFT code, with a search for lower electronic states (99 atoms): 99 s on 16 vCPUs (Intel Xeon).", "HSE06-D3(BJ) single points on 3 structures in the DFT code, with a search for lower electronic states (99 atoms): 40 s on one H100.", "ωB97M-V single points on 3 structures in the DFT code, with a search for lower electronic states (99 atoms): 76 s on one H100.", "r²SCAN+rVV10 force constants by finite differences in the DFT code, 5 runs (95 to 99 atoms): 608 to 1,522 s each on 16 vCPUs (AMD EPYC 9755, Intel Xeon, Intel Xeon 6975P-C, Intel Xeon Platinum 8259CL).", "r²SCAN+rVV10 force constants by finite differences in the DFT code (4 atoms): 104 s on 8 vCPUs (AMD EPYC)."]}